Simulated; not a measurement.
{"property": "core-level binding energies and their shifts (XPS)", "surface": "bare θ-TaN(0001), ending in Ta", "species": "Mo(CO)6 (hexacarbonylmolybdenum), after a reaction on the surface. It is split into C5MoO5 (bonded to the surface's Ta) and CO (bonded to the surface's Ta). Within the adsorbate 1 Mo–C bond opened.", "structure_from": "r²SCAN+rVV10 in our DFT code relaxed it, after a search with a learned potential. That search was for the whole adsorbate and met this product on the way, so other products may lie lower, and the barrier to it wasn't calculated. In that functional it lies at -8.44 eV from the clean slab and the free adsorbate.", "series": ["Core levels of the products of the adsorption of compounds of Mo on bare θ-TaN(0001), ending in Ta, changing the ligands"], "slab": "The slab was cut from the bulk crystal, with 7 atomic layers, and Ta outermost on both sides. The lowest 3 are held at the bulk's places. Here its cell has 48 Ta, 36 N, Mo, 6 C and 6 O in all, on 0.89 nm², which makes 1.12 of the added species per nm². θ-TaN has the structure of WC, and isn't the usual hexagonal phase, ε. Barrier films are mostly cubic or amorphous. The clean face is metastable, as a rearranged form of a slab of 84 atoms lies about 2.9 eV lower in r²SCAN+rVV10.", "definition": "A binding energy is the energy that takes one electron out of that atom's core shell, with the other electrons relaxed and the nuclei held, as in the main line of an X-ray photoelectron spectrum (XPS). It counts from the Fermi level. For a shift from a gas, the clean face's work function is added. A shift is this line less the other, so that a positive one is a higher binding energy. Its initial-state part is the change in the depth of the shell's Kohn–Sham level without a hole, and its final-state part is the rest, which is negative where the hole is better screened. Satellites, multiplets and vibrations are left out.", "method": "Plane-wave PAW DFT in VASP 6.6.1, in r²SCAN, RPBE and PBEsol, all on that one structure, with a cutoff of 450 eV, real-space projectors, Gaussian smearing of 0.15 eV, a shifted 3×3 mesh, and the Coulomb kernel cut off across the vacuum. The PAW files are Ta_pv, N_GW, Mo_sv, C and O. Each energy is the difference of two self-consistent total energies, with and without the hole (ΔSCF). The hole is spherical and has no spin, and the rest of the core is frozen. The runs have no spin. The electron goes to the Fermi level. Our own classical correction, for a charge and its mirror image with the calculated dipole, takes out the repulsion of the hole's periodic images. Charges are Bader's, from critic2, and count the hole's own. They're only a rough guide to a shift, since a hole makes its atom's basin swell, and the border between two atoms of one element moves easily. So a species' gain of Bader electrons overstates what the hole draws from the slab, most of all where its atom is bonded to the surface. A bond here is a distance within about 0.4 Å of the sum of two covalent radii.", "scale": "The calculation gives only differences, so each functional is made to match one measured line of each element, which no shift depends on: Mo 3d5/2 at 227.9 eV from the Fermi level in molybdenum (as given by the X-Ray Data Booklet); O 1s at 539.9 eV in H2O gas (as given by Ozaki et al., 2016); C 1s at 290.84 eV in CH4 gas (as given by Wang and Chong, 2025); Ta 4f7/2 at 21.6 eV from the Fermi level in tantalum (as given by the X-Ray Data Booklet); N 1s at 405.52 eV in NH3 gas (as given by Jana and Herbert, 2023).", "known_errors": "Our lab check was on faces of metals, clean and with atoms or small molecules. r²SCAN missed 19 measured shifts of the substrate's own top atoms by 0.07 eV on average, or 20% of their mean size (RPBE by 0.06 eV and PBEsol by 0.06 eV), and by 0.1 at most, and had the right sign in 15 of the 15 of 0.2 eV or more. It missed 34 binding energies by 0.20 eV on average, or 0.05% (RPBE by 0.26 eV and PBEsol by 0.27 eV), and by 0.7 at most. In a change of those from one species or surface to another it missed by 0.29 eV, or 23% of the changes' mean size. That met our own marks. It had no case like this one, with such a species on this sort of substrate, so these values' errors may be larger. A transition metal's own line in a compound is less sure: r²SCAN missed 6 measured shifts of Ti, Cr, Fe and Co between gases by 0.45 eV on average, or 18% (HSE06 by 0.30 eV). The scale of Mo and Ta is set in a metallic crystal, and carries over to other materials less well. On such scales r²SCAN's binding energies of gases were off from measurements by -0.1 to +0.1 eV for Sn, -1.2 to -0.3 eV for Ti, -1.1 to -0.3 eV for Cr, +0.3 to +0.4 eV for Fe and +0.2 to +0.9 eV for Co (at most 0.3%), and no other element was tested. A distance between such a line and another element's has that error too, and shifts between like compounds should be surer. On the molecules by which we chose the PAW files, r²SCAN's shifts differed on average from those of all-electron PySCF, whose whole core relaxes, by 0.17 eV for Mo (3%; 4 molecules; 0.04 eV in the final-state part alone), 0.03 eV for O (2%; 8 molecules; 0.05 eV in the final-state part alone), 0.05 eV for C (1%; 10 molecules; 0.03 eV in the final-state part alone), 0.19 eV for Ta (6%; 3 molecules; 0.07 eV in the final-state part alone) and 0.04 eV for N (1%; 8 molecules; 0.02 eV in the final-state part alone). In tests on Al, Cu or Ru, a line moved by 0.02 eV on average and 0.07 at most with the holes twice as far apart, at the same coverage (6 holes, in PBEsol); by 0.01 eV on average and 0.02 at most with a finer k-mesh (6 holes, in PBEsol); by 0.04 eV on average and 0.14 at most with a cutoff of 600 eV and exact projectors (6 holes, in r²SCAN). At the top of a tall species the holes' distance moved one by 0.11 eV. No thicker slab of a metal was tested. No shift of a surface species from a free molecule was checked against measurements, and such a one also has the error of the face's vacuum level. The lines are for this coverage, and include the field of the species in the other cells. In three PBEsol tests outside metals, a quarter of the coverage moved a line by 0.14 to 0.37 eV, or 14 to 27% of the species' change to the vacuum level. A line also depends on its structure: bonds 0.02 Å shorter moved one molecule's Hf 4f by 0.22 eV.", "not_calculated": "The lines of 2 further sorts of atom in or beside the species.", "substrate": {"about": "Its own lines are of a hole in a supercell of 128 atoms of the bulk crystal, at the slab's calculated lattice. The scales' crystals have lattices of their own, so even a pure metal's line can differ a little from the one that sets its scale.", "binding_energy_eV": {"Ta 4f7/2": {"r²SCAN": 23.52, "RPBE": 23.37, "PBEsol": 23.3}, "N 1s": {"r²SCAN": 397.9, "RPBE": 398.02, "PBEsol": 398.23}}, "clean_face's_work_function_eV": {"r²SCAN": 5.14, "RPBE": 4.93, "PBEsol": 5.16}, "work_function_with_the_species_in_r²SCAN_eV": 4.96}, "lines": [{"line": "Mo 3d5/2", "atom": "Mo1", "which_is": "Mo in C6MoO6, bonded to 6 C, and to 2 Ta of the surface", "atoms_like_it_with_itself": 1, "bond_lengths_ang": {"C": [2.0, 2.05, 2.07, 2.1, 2.4, 2.64], "surface Ta": [2.77, 2.86]}, "height_over_the_clean_face's_outermost_heavy_atom_ang": 2.3, "binding_energy_eV": {"r²SCAN": 228.0, "RPBE": 227.99, "PBEsol": 227.95}, "shifts": [{"from": "free Mo(CO)6's Mo bonded to 6 C", "eV": {"r²SCAN": -1.71, "RPBE": -1.79, "PBEsol": -1.69}, "initial-state_part_in_r²SCAN_eV": 0.94, "final-state_part_in_r²SCAN_eV": -2.65}], "in_r²SCAN": {"bader_charge_without_and_with_the_hole_e": [1.25, 0.84], "species'_gain_of_bader_electrons_with_the_hole": 1.01, "correction_for_the_hole's_images_already_included_eV": 0.0}}, {"line": "O 1s", "atom": "O2", "which_is": "O in C6MoO6, bonded to C, and to 3 Ta of the surface", "atoms_like_it_with_itself": 2, "bond_lengths_ang": {"C": [1.45], "surface Ta": [2.15, 2.21, 2.31]}, "height_over_the_clean_face's_outermost_heavy_atom_ang": 1.4, "binding_energy_eV": {"r²SCAN": 532.53, "RPBE": 532.52, "PBEsol": 532.72}, "shifts": [{"from": "free Mo(CO)6's O bonded to C", "eV": {"r²SCAN": -2.11, "RPBE": -2.11, "PBEsol": -1.92}, "initial-state_part_in_r²SCAN_eV": 0.81, "final-state_part_in_r²SCAN_eV": -2.92}], "in_r²SCAN": {"bader_charge_without_and_with_the_hole_e": [-1.15, -0.75], "species'_gain_of_bader_electrons_with_the_hole": 0.75, "range_of_the_like_atoms'_initial-state_shifts_from_this_one_eV": [0.0, 0.09], "correction_for_the_hole's_images_already_included_eV": 0.0}}, {"line": "C 1s", "atom": "C3", "which_is": "C in C6MoO6, bonded to O and Mo, and to 3 Ta of the surface", "atoms_like_it_with_itself": 4, "bond_lengths_ang": {"O": [1.31], "Mo": [2.4], "surface Ta": [2.02, 2.41, 2.44]}, "height_over_the_clean_face's_outermost_heavy_atom_ang": 1.5, "binding_energy_eV": {"r²SCAN": 284.43, "RPBE": 284.47, "PBEsol": 284.7}, "shifts": [{"from": "free Mo(CO)6's C bonded to O and Mo", "eV": {"r²SCAN": -3.83, "RPBE": -3.66, "PBEsol": -3.54}, "initial-state_part_in_r²SCAN_eV": -0.2, "final-state_part_in_r²SCAN_eV": -3.63}], "in_r²SCAN": {"bader_charge_without_and_with_the_hole_e": [-0.16, -0.7], "species'_gain_of_bader_electrons_with_the_hole": 1.07, "range_of_the_like_atoms'_initial-state_shifts_from_this_one_eV": [-0.19, 0.15], "correction_for_the_hole's_images_already_included_eV": 0.0}}, {"line": "O 1s", "atom": "O4", "which_is": "O in C6MoO6, bonded to C, and to 2 Ta of the surface", "atoms_like_it_with_itself": 2, "bond_lengths_ang": {"C": [1.31], "surface Ta": [2.27, 2.3]}, "height_over_the_clean_face's_outermost_heavy_atom_ang": 1.8, "binding_energy_eV": {"r²SCAN": 531.75, "RPBE": 531.76, "PBEsol": 531.94}, "shifts": [{"from": "free Mo(CO)6's O bonded to C", "eV": {"r²SCAN": -2.89, "RPBE": -2.87, "PBEsol": -2.7}, "initial-state_part_in_r²SCAN_eV": 0.08, "final-state_part_in_r²SCAN_eV": -2.97}], "in_r²SCAN": {"bader_charge_without_and_with_the_hole_e": [-1.2, -0.79], "species'_gain_of_bader_electrons_with_the_hole": 0.87, "range_of_the_like_atoms'_initial-state_shifts_from_this_one_eV": [0.0, 0.22], "correction_for_the_hole's_images_already_included_eV": 0.0}}, {"line": "O 1s", "atom": "O5", "which_is": "O in C6MoO6, bonded to C", "atoms_like_it_with_itself": 2, "bond_lengths_ang": {"C": [1.14]}, "height_over_the_clean_face's_outermost_heavy_atom_ang": 4.3, "doubt": "The hole draws much of an electron from the slab, although it lies over 4 Å above the surface. That state may be weak in a spectrum, whose main line would then lie higher.", "binding_energy_eV": {"r²SCAN": 532.68, "RPBE": 532.59, "PBEsol": 532.66}, "shifts": [{"from": "free Mo(CO)6's O bonded to C", "eV": {"r²SCAN": -1.97, "RPBE": -2.04, "PBEsol": -1.98}, "initial-state_part_in_r²SCAN_eV": 0.21, "final-state_part_in_r²SCAN_eV": -2.18}], "in_r²SCAN": {"bader_charge_without_and_with_the_hole_e": [-1.13, -0.72], "species'_gain_of_bader_electrons_with_the_hole": 0.91, "correction_for_the_hole's_images_already_included_eV": -0.03}}, {"line": "C 1s", "atom": "C6", "which_is": "C in C6MoO6, bonded to O and Mo", "atoms_like_it_with_itself": 2, "bond_lengths_ang": {"O": [1.14], "Mo": [2.05]}, "height_over_the_clean_face's_outermost_heavy_atom_ang": 3.9, "binding_energy_eV": {"r²SCAN": 285.63, "RPBE": 285.47, "PBEsol": 285.68}, "shifts": [{"from": "free Mo(CO)6's C bonded to O and Mo", "eV": {"r²SCAN": -2.63, "RPBE": -2.66, "PBEsol": -2.56}, "initial-state_part_in_r²SCAN_eV": 0.22, "final-state_part_in_r²SCAN_eV": -2.85}], "in_r²SCAN": {"bader_charge_without_and_with_the_hole_e": [0.87, 0.2], "species'_gain_of_bader_electrons_with_the_hole": 0.95, "range_of_the_like_atoms'_initial-state_shifts_from_this_one_eV": [0.0, 0.12], "correction_for_the_hole's_images_already_included_eV": 0.0}}, {"line": "Ta 4f7/2", "atom": "Ta7", "which_is": "surface Ta bonded to 3 N, and to 2 C, O and Mo of the species", "atoms_like_it_with_itself": 1, "bond_lengths_ang": {"N": [2.17, 2.27, 2.27], "species C": [2.03, 2.26], "species O": [2.23], "species Mo": [2.86]}, "height_over_the_clean_face's_outermost_heavy_atom_ang": 0.0, "binding_energy_eV": {"r²SCAN": 23.36, "RPBE": 23.22, "PBEsol": 23.18}, "shifts": [{"from": "the substrate's own line", "eV": {"r²SCAN": -0.17, "RPBE": -0.14, "PBEsol": -0.13}, "initial-state_part_in_r²SCAN_eV": 0.01, "final-state_part_in_r²SCAN_eV": -0.18}], "in_r²SCAN": {"bader_charge_without_and_with_the_hole_e": [1.56, 1.08], "correction_for_the_hole's_images_already_included_eV": 0.0}}, {"line": "Ta 4f7/2", "atom": "Ta8", "which_is": "surface Ta bonded to 3 N, and to 2 C and 2 O of the species", "atoms_like_it_with_itself": 1, "bond_lengths_ang": {"N": [2.21, 2.29, 2.32], "species C": [2.3, 2.41], "species O": [2.3, 2.32]}, "height_over_the_clean_face's_outermost_heavy_atom_ang": 0.1, "binding_energy_eV": {"r²SCAN": 23.25, "RPBE": 23.17, "PBEsol": 23.15}, "shifts": [{"from": "the substrate's own line", "eV": {"r²SCAN": -0.27, "RPBE": -0.2, "PBEsol": -0.15}, "initial-state_part_in_r²SCAN_eV": 0.1, "final-state_part_in_r²SCAN_eV": -0.37}], "in_r²SCAN": {"bader_charge_without_and_with_the_hole_e": [1.37, 0.88], "correction_for_the_hole's_images_already_included_eV": 0.0}}, {"line": "Ta 4f7/2", "atom": "Ta9", "which_is": "surface Ta bonded to 3 N, and to O and 2 C of the species", "atoms_like_it_with_itself": 1, "bond_lengths_ang": {"N": [2.22, 2.26, 2.32], "species O": [2.21], "species C": [2.25, 2.27]}, "height_over_the_clean_face's_outermost_heavy_atom_ang": 0.1, "binding_energy_eV": {"r²SCAN": 23.55, "RPBE": 23.44, "PBEsol": 23.41}, "shifts": [{"from": "the substrate's own line", "eV": {"r²SCAN": 0.02, "RPBE": 0.08, "PBEsol": 0.11}, "initial-state_part_in_r²SCAN_eV": 0.36, "final-state_part_in_r²SCAN_eV": -0.34}], "in_r²SCAN": {"bader_charge_without_and_with_the_hole_e": [1.5, 0.99], "correction_for_the_hole's_images_already_included_eV": 0.0}}, {"line": "Ta 4f7/2", "atom": "Ta10", "which_is": "surface Ta bonded to 3 N, and to 2 C and Mo of the species", "atoms_like_it_with_itself": 1, "bond_lengths_ang": {"N": [2.22, 2.26, 2.27], "species C": [2.02, 2.22], "species Mo": [2.77]}, "height_over_the_clean_face's_outermost_heavy_atom_ang": 0.0, "binding_energy_eV": {"r²SCAN": 23.19, "RPBE": 23.05, "PBEsol": 23.0}, "shifts": [{"from": "the substrate's own line", "eV": {"r²SCAN": -0.33, "RPBE": -0.32, "PBEsol": -0.31}, "initial-state_part_in_r²SCAN_eV": -0.14, "final-state_part_in_r²SCAN_eV": -0.19}], "in_r²SCAN": {"bader_charge_without_and_with_the_hole_e": [1.5, 0.97], "correction_for_the_hole's_images_already_included_eV": 0.0}}], "agreement_of_the_functionals": {"shifts_whose_sign_they_agree_on": 9, "shifts_whose_sign_they_disagree_on": 0, "other_shifts_within_0.1_eV_of_zero_in_one_or_more": 1, "their_mean_span": "0.12 eV, or 8% of the shifts' mean size"}, "clean_face's_top_atoms'_binding_energies_in_r²SCAN_eV": ["Ta bonded to 3 N, 0.0 Å deep: 22.60", "Ta bonded to 6 N, 2.9 Å deep: 23.29"], "structure": {"about": "In Å, with z along the outward normal. The atoms with lines are numbered, and the rest of the species and the slab's nearest atoms follow.", "cell_ang": [[10.15, 0.0, 0.0], [-5.075, 8.79, 0.0], [0.0, 0.0, 24.0]], "atoms": ["Mo1 0.00 0.00 0.00", "O2 2.68 -1.44 -0.91", "C3 -1.80 -1.36 -0.80", "O4 -3.07 -1.44 -0.48", "O5 2.43 0.03 1.99", "C6 -1.24 -0.13 1.63", "Ta7 -0.63 1.53 -2.33", "Ta8 -3.13 0.03 -2.25", "Ta9 2.02 0.18 -2.26", "Ta10 -0.46 -1.45 -2.31", "C -2.02 1.47 -0.85", "O -3.27 1.53 -0.49", "C 1.05 1.62 -0.83", "O 0.47 2.91 -0.96", "C 1.53 0.02 1.29", "C 1.22 -1.42 -0.87", "O -1.99 -0.23 2.49", "Ta 2.09 3.03 -2.32", "Ta 2.05 -2.94 -2.32", "N -2.24 1.51 -3.79", "N -4.75 0.04 -3.76", "N 2.89 1.56 -3.76", "N 0.36 -2.89 -3.78", "Ta -0.49 4.44 -2.31", "N 0.34 0.07 -3.77", "N 0.34 3.00 -3.77", "N -2.21 -1.43 -3.76", "Ta -3.08 -2.84 -2.26", "Ta 4.52 -1.44 -2.31", "Ta -3.10 2.99 -2.28", "N 2.87 -1.41 -3.73", "Ta -5.54 1.54 -2.34", "Ta -0.51 1.52 -5.19", "Ta -0.51 -1.41 -5.19", "Ta -0.53 -4.36 -2.33", "Ta 2.03 0.07 -5.17", "Ta -3.05 0.05 -5.18", "N 2.88 -4.36 -3.76"]}, "run_times": ["the ground state of a slab in VASP, in PBEsol and then RPBE and then r²SCAN (97 atoms): 1,223 s on 16 vCPUs (AMD EPYC).", "a core hole of a slab in VASP, in PBEsol and then RPBE and then r²SCAN, 10 runs (97 atoms): 1,293 to 2,493 s each on 16 vCPUs (AMD EPYC, Intel Xeon)."]}